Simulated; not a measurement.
{"molecule": "MoMeF4", "what": "The cross section and rate for the ionisation of tetrafluoro(methyl)molybdenum by electrons, with its polarisability, in the gas", "formula": "CH3F4Mo", "ligands": {"Me": "methyl"}, "about": "Each species is calculated as one molecule in vacuum, in its lowest form found. Molecules are chosen to fill series, and some have never been made.", "series": ["The ions of MoF4X, in the gas", "The ions of MoMe₅₋ₙFₙ, in the gas", "The ions of MoMeFₙ, in the gas"], "method": {"structure": "The lowest form found of the neutral, a doublet, from starts that the learned potential OrbMol-v2 proposed. It was relaxed in ωB97X-D3(BJ), in PySCF.", "cross_section": "The binary-encounter-Bethe (BEB) model of Kim and Rudd (Phys. Rev. A 50, 3954), a formula with no fitted constant, on the binding and kinetic energies of Hartree–Fock orbitals from PySCF 2.15.1. Those are in def2-TZVP. The level with the largest share (98%) of the orbital that ωB97X-D3(BJ)'s ion lacks is moved to ωB97M-V's vertical ionisation energy, as is any that lies above that, and the others keep Hartree–Fock's energies, which are often too deep. The rates depend strongly on those levels, so they're rougher than the peak. It's the total over all the ions that a collision gives, but leaves out excitation followed by autoionisation. Orbitals of like energies are listed together. Atoms beyond Ne have that basis uncontracted, and SBKJC core potentials, after Huo and Kim (Chem. Phys. Lett. 319, 576). Ionisation from those cores is left out.", "on_G₀W₀'s_levels": "The same sum, on ωB97X-D3(BJ)'s orbitals in that basis, with their binding energies from PySCF's G₀W₀ (density-fitted, by analytic continuation), and with no level moved. Each estimates a band of the photoelectron spectrum, without spin–orbit coupling, though beyond about 20 eV a real band often breaks up into satellites. Levels that DFT puts deeper than 40 eV only keep DFT's energies, and are marked so. A level's make-up is Löwdin's, in the free atoms' orbitals. Each spin has levels of its own, which only roughly stand for the ion's multiplets.", "dipole_and_polarisability": "ωB97M-V without its VV10 term, in PySCF, with all electrons in x2c-TZVPPall and diffuse functions. The polarisability is the electronic part alone, from the dipole in small static fields."}, "checks_against_measurements": ["On 1 measured peak cross section of a transition metal's compound, BEB on Hartree–Fock's levels is off by 0.30 Å² (2.0%), but that is too few to judge. BEB on G₀W₀'s levels is off by 9.7%.", "The rates, and the cross sections away from the peak, aren't checked.", "On 23 measured first photoelectron bands of transition metals' compounds (mostly closed shells), G₀W₀ is off by a mean of 0.25 eV (2.6%) and at most 0.7 eV, which passes the limit of 5% that was set beforehand. Their deeper levels aren't checked.", "On 16 measured polarisabilities (of hydrides, halides, three metallocenes and OsO4), ωB97M-V is off by a mean of 0.31 Å³ (3.6%), which passes the limit of 6% that was set beforehand, as do its trends. It had no case like this one, so this counts as unchecked."], "vertical_ionisation_energy_eV": {"ωB97M-V": 9.76, "PBE0-D3(BJ)": 9.63, "r²SCAN-D4": 9.19, "B2GP-PLYP-D3(BJ)": 9.52, "CCSD(T)": 9.62}, "Hartree–Fock_orbitals_[binding_eV,kinetic_eV,electrons]": [[13.2, 77.5, 1, "moved to the ionisation energy"], [13.7, 42.0, 2], [16.3, 51.2, 2], [16.6, 47.7, 2], [16.8, 84.5, 5], [17.1, 65.1, 2], [17.7, 83.6, 1], [17.9, 56.0, 1], [18.5, 85.7, 2], [18.6, 80.0, 3], [18.9, 78.5, 1], [19.6, 77.1, 4], [20.0, 70.0, 3], [20.9, 79.1, 2], [26.9, 34.9, 2], [41.3, 108.2, 2], [42.6, 106.2, 4], [43.8, 105.5, 2], [54.6, 51.2, 2], [57.2, 51.1, 4], [86.8, 33.4, 1], [88.6, 33.2, 1], [307.0, 435.9, 2], [715.7, 1013.4, 8]], "BEB_cross_section_Å²": {"10 eV": 0.00852, "12 eV": 0.0866, "15 eV": 0.265, "20 eV": 1.25, "30 eV": 4.33, "50 eV": 7.67, "70 eV": 9.08, "100 eV": 9.74, "200 eV": 8.89, "500 eV": 5.84, "1000 eV": 3.71}, "its_peak": {"eV": 111, "Å²": 9.77}, "BEB_rate_coefficient_for_Maxwellian_electrons_m³_per_s": {"kT = 2 eV": {"value": 5.5e-17, "with_the_methods'_highest_and_lowest_ionisation_energies": [5.5e-17, 7.1e-17]}, "kT = 3 eV": {"value": 5.8e-16, "with_the_methods'_highest_and_lowest_ionisation_energies": [5.8e-16, 6.6e-16]}, "kT = 5 eV": {"value": 5.4e-15, "with_the_methods'_highest_and_lowest_ionisation_energies": [5.4e-15, 5.7e-15]}, "kT = 10 eV": {"value": 4.1e-14, "with_the_methods'_highest_and_lowest_ionisation_energies": [4.1e-14, 4.2e-14]}}, "on_G₀W₀'s_levels": {"G₀W₀_levels_[binding_eV,kinetic_eV,electrons,make-up]": [[9.8, 77.0, 1, "64% Mo 4d, 29% F 2p"], [12.4, 44.9, 2, "52% C 2p, 24% Mo 4d"], [14.3, 73.5, 1, "73% F 2p"], [14.4, 82.8, 5, "92% F 2p"], [14.4, 90.1, 2, "97% F 2p"], [14.7, 61.3, 1, "52% F 2p, 24% C 2p"], [14.9, 83.0, 1, "95% F 2p"], [15.4, 39.3, 2, "46% C 2p, 29% H 1s"], [15.8, 59.7, 1, "56% F 2p, 27% C 2p"], [15.9, 69.1, 1, "71% F 2p"], [16.1, 83.3, 4, "93% F 2p"], [16.4, 62.6, 1, "64% F 2p"], [16.8, 57.6, 1, "50% F 2p, 28% Mo 4d"], [16.8, 78.2, 2, "79% F 2p"], [17.3, 71.9, 4, "73% F 2p, 22% Mo 4d"], [18.1, 80.0, 2, "76% F 2p"], [23.4, 35.5, 2, "52% C 2s, 39% H 1s"], [35.2, 110.2, 2, "96% F 2s"], [36.2, 107.7, 4, "89% F 2s"], [37.3, 106.8, 2, "87% F 2s"], [48.7, 50.6, 2, "96% Mo 4p", "DFT's"], [50.1, 50.6, 4, "95% Mo 4p", "DFT's"], [76.7, 33.4, 2, "97% Mo 4s", "DFT's"], [280.5, 435.5, 2, "99% C 1s", "DFT's"], [674.1, 1012.9, 8, "100% F 1s", "DFT's"]], "BEB_cross_section_Å²": {"10 eV": 0.00832, "12 eV": 0.0866, "15 eV": 0.443, "20 eV": 2.47, "30 eV": 6.22, "50 eV": 9.97, "70 eV": 11.5, "100 eV": 12.0, "200 eV": 10.7, "500 eV": 6.9, "1000 eV": 4.35}, "its_peak": {"eV": 102, "Å²": 12.0}, "BEB_rate_coefficient_for_Maxwellian_electrons_m³_per_s": {"kT = 2 eV": 8.8e-17, "kT = 3 eV": 9.9e-16, "kT = 5 eV": 8.8e-15, "kT = 10 eV": 6e-14}, "agreement": "Its first level, at 9.77 eV, is within 1% of ωB97M-V's vertical ionisation energy. Its peak is 23% above that on Hartree–Fock's levels, and its rate at kT = 3 eV is 72% above theirs."}, "in_ωB97M-V": {"dipole_moment_D": 1.86, "mean_polarisability_Å³": 8.38}, "atoms_in_ωB97X-D3(BJ)_Å": "Mo 0.000 0.000 0.000; C -0.027 0.291 -2.031; H 0.243 1.319 -2.269; H 0.762 -0.384 -2.388; H -0.986 -0.013 -2.450; F -1.306 -1.340 -0.189; F 1.219 -1.254 0.459; F 1.320 1.332 0.148; F -1.197 1.073 0.825", "run_times": ["ωB97X-D3(BJ) relaxations of a neutral species, with its vibrations, and its single points in four functionals and with spin–orbit coupling, and its ions at that structure, its Hartree–Fock orbitals and its dipole in small fields, in PySCF (9 atoms): 868 s on 8 vCPUs (AMD EPYC).", "ωB97X-D3(BJ) single points of a neutral and its cation, with the neutral's Hartree–Fock orbitals and G0W0 levels, in PySCF (9 atoms): 136 s on 4 vCPUs (Intel Xeon)."]}